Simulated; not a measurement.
{"material": "amorphous Si₀.₆B₀.₄O₀.₇₂N₀.₇₂ on GaN", "family": "amorphous insulators on GaN and silicon carbide", "design": {"channel": "GaN", "host": "Si", "guest": "B", "share": 0.4, "nitrogen": 0.5}, "what": "one periodic stack of amorphous Si₀.₆B₀.₄O₀.₇₂N₀.₇₂ and GaN(0001), with two interfaces", "formula": "Ga120B23H18N165O44Si34", "method": "Quenched from the melt with the learned potential PET-MAD, and partly relaxed in r²SCAN with the channel's inner planes held. The barriers use this stack's line-up, HSE06 edges for the channel, and dielectric-dependent PBE0 edges for the vibrating glass. The channel is two mirrored halves, whose backs are capped with hydrogen and face each other across a gap.", "check_against_measurements": {"summary": "Barriers for holes were compared with 18 photoemission values from three groups, mostly of simple oxides on GaN. A change of insulator within one group's values was 0.63 eV off, against 1.03 eV for predicting no change, but among the metal oxides alone it was hardly better than predicting no change. Barriers for electrons failed the same check (1.6 eV off, no better than no change), and oxynitrides, the interface's own dipole and the other properties are unchecked.", "properties": {"barrier for holes": {"bar": "missed, with an error in a change of 0.63 eV, where 0.5 was allowed and predicting no change gives 1.03", "least_change_taken_as_resolved": "0.65 eV"}}, "failed": {"barrier for electrons": "an error in a change of 1.63 eV, against a bar of 0.50 and 1.60 for predicting no change"}}, "known_limit": "Against 12 measured cases on GaN and SiC, ten of this method's conduction edges were within about 0.8 eV, as often high as low. MgO's was about 3 eV too low, and that of an oxide of Al and Ti 1.5 eV too high. So a change in the barrier for electrons between insulators was no better than predicting none.", "caveats": ["By our own rule, a cell is partly crystallised if its cations' strongest Bragg peak is over half a perfect crystal's. Glassy ones have 0.15 to 0.4 of it, and some lie between.", "The hybrid's gaps of these glasses can miss those of real films by about 2 eV either way. Silica's is 9.9 eV against a measured 8.9 (Afanas'ev and Stesmans, 2000), and MgO's barriers on GaN are 2.3 eV for holes and 0.1 for electrons, against a measured 1.2 and 2.8 (Supardan and colleagues, 2019)."], "against_photoemission": "This very pair wasn't compared. In the check's SiO₂ on GaN, the barrier for holes is within 0.1 eV of the median of 2 series of measurements (whose values span 1.2 eV). In the check's Si₃N₄ on GaN, the barrier for holes is 0.53 eV above one group's measured value. Nitrogen moves the valence edge, and this design may miss by another amount.", "quench_ps": 13.8, "partly_crystallised": false, "strongest_bragg_peak_of_the_cations": 0.194, "barriers_ev": {"electrons": null, "holes": null}, "r2scan_gap_at_one_k_point_ev": 0.138, "largest_force_left_ev_angstrom": 0.418, "structure_from_learned_potential": {"lattice_angstrom": [[9.567, 5.524, 0.0], [-9.567, 5.524, 0.0], [0.0, 0.0, 47.345]], "sites_fractional": [["Ga", 0.9913, 0.5032, 0.5943], ["Ga", 0.1732, 0.8379, 0.5928], ["Ga", 0.005, 0.9992, 0.5928], ["Ga", 0.1636, 0.3346, 0.59], ["Ga", 0.3213, 0.6603, 0.5932], ["Ga", 0.3337, 0.1673, 0.5879], ["Ga", 0.4967, 0.4993, 0.5898], ["Ga", 0.6557, 0.8366, 0.5939], ["Ga", 0.5118, 0.0035, 0.5944], ["Ga", 0.6595, 0.3318, 0.5904], ["Ga", 0.8288, 0.6723, 0.5935], ["Ga", 0.841, 0.1763, 0.5892], ["N", 0.1577, 0.666, 0.5792], ["N", 0.342, 0.0037, 0.5786], ["N", 0.1655, 0.169, 0.5782], ["N", 0.3301, 0.4997, 0.5787], ["N", 0.4884, 0.8266, 0.5792], ["N", 0.4975, 0.3338, 0.577], ["N", 0.6633, 0.6723, 0.5793], ["N", 0.8334, 0.9977, 0.5806], ["N", 0.6704, 0.1726, 0.578], ["N", 0.826, 0.5034, 0.5795], ["N", 0.0007, 0.8316, 0.5796], ["N", 0.0047, 0.3463, 0.5777], ["Ga", 0.1652, 0.6664, 0.538], ["Ga", 0.3349, 0.9992, 0.5375], ["Ga", 0.1658, 0.1667, 0.5368], ["Ga", 0.333, 0.5009, 0.5372], ["Ga", 0.4984, 0.8323, 0.5381], ["Ga", 0.5004, 0.3337, 0.5361], ["Ga", 0.6672, 0.6683, 0.5379], ["Ga", 0.8329, 0.9981, 0.5382], ["Ga", 0.666, 0.1667, 0.5371], ["Ga", 0.8332, 0.5011, 0.5379], ["Ga", 0.0002, 0.8325, 0.5381], ["Ga", 0.0007, 0.3361, 0.5369], ["N", 0.0, 0.5, 0.5242], ["N", 0.1667, 0.8333, 0.5242], ["N", 0.0, 0.0, 0.5242], ["N", 0.1667, 0.3333, 0.5242], ["N", 0.3333, 0.6667, 0.5242], ["N", 0.3333, 0.1667, 0.5242], ["N", 0.5, 0.5, 0.5242], ["N", 0.6667, 0.8333, 0.5242], ["N", 0.5, 0.0, 0.5242], ["N", 0.6667, 0.3333, 0.5242], ["N", 0.8333, 0.6667, 0.5242], ["N", 0.8333, 0.1667, 0.5242], ["Ga", 0.0, 0.5, 0.4829], ["Ga", 0.1667, 0.8333, 0.4829], ["Ga", 0.0, 0.0, 0.4829], ["Ga", 0.1667, 0.3333, 0.4829], ["Ga", 0.3333, 0.6667, 0.4829], ["Ga", 0.3333, 0.1667, 0.4829], ["Ga", 0.5, 0.5, 0.4829], ["Ga", 0.6667, 0.8333, 0.4829], ["Ga", 0.5, 0.0, 0.4829], ["Ga", 0.6667, 0.3333, 0.4829], ["Ga", 0.8333, 0.6667, 0.4829], ["Ga", 0.8333, 0.1667, 0.4829], ["N", 0.1667, 0.6667, 0.4694], ["N", 0.3333, 1.0, 0.4694], ["N", 0.1667, 0.1667, 0.4694], ["N", 0.3333, 0.5, 0.4694], ["N", 0.5, 0.8333, 0.4694], ["N", 0.5, 0.3333, 0.4694], ["N", 0.6667, 0.6667, 0.4694], ["N", 0.8333, 1.0, 0.4694], ["N", 0.6667, 0.1667, 0.4694], ["N", 0.8333, 0.5, 0.4694], ["N", 0.0, 0.8333, 0.4694], ["N", 1.0, 0.3333, 0.4694], ["Ga", 0.1667, 0.6667, 0.4281], ["Ga", 0.3333, 1.0, 0.4281], ["Ga", 0.1667, 0.1667, 0.4281], ["Ga", 0.3333, 0.5, 0.4281], ["Ga", 0.5, 0.8333, 0.4281], ["Ga", 0.5, 0.3333, 0.4281], ["Ga", 0.6667, 0.6667, 0.4281], ["Ga", 0.8333, 1.0, 0.4281], ["Ga", 0.6667, 0.1667, 0.4281], ["Ga", 0.8333, 0.5, 0.4281], ["Ga", 0.0, 0.8333, 0.4281], ["Ga", 1.0, 0.3333, 0.4281], ["N", 0.0, 0.5, 0.4145], ["N", 0.1667, 0.8333, 0.4145], ["N", 0.0, 0.0, 0.4145], ["N", 0.1667, 0.3333, 0.4145], ["N", 0.3333, 0.6667, 0.4145], ["N", 0.3333, 0.1667, 0.4145], ["N", 0.5, 0.5, 0.4145], ["N", 0.6667, 0.8333, 0.4145], ["N", 0.5, 0.0, 0.4145], ["N", 0.6667, 0.3333, 0.4145], ["N", 0.8333, 0.6667, 0.4145], ["N", 0.8333, 0.1667, 0.4145], ["Ga", 0.0, 0.5, 0.3732], ["Ga", 0.1667, 0.8333, 0.3732], ["Ga", 0.0, 0.0, 0.3732], ["Ga", 0.1667, 0.3333, 0.3732], ["Ga", 0.3333, 0.6667, 0.3732], ["Ga", 0.3333, 0.1667, 0.3732], ["Ga", 0.5, 0.5, 0.3732], ["Ga", 0.6667, 0.8333, 0.3732], ["Ga", 0.5, 0.0, 0.3732], ["Ga", 0.6667, 0.3333, 0.3732], ["Ga", 0.8333, 0.6667, 0.3732], ["Ga", 0.8333, 0.1667, 0.3732], ["N", 0.1667, 0.6667, 0.3597], ["N", 0.3333, 1.0, 0.3597], ["N", 0.1667, 0.1667, 0.3597], ["N", 0.3333, 0.5, 0.3597], ["N", 0.5, 0.8333, 0.3597], ["N", 0.5, 0.3333, 0.3597], ["N", 0.6667, 0.6667, 0.3597], ["N", 0.8333, 1.0, 0.3597], ["N", 0.6667, 0.1667, 0.3597], ["N", 0.8333, 0.5, 0.3597], ["N", 0.0, 0.8333, 0.3597], ["N", 1.0, 0.3333, 0.3597], ["H", 0.3333, 1.0, 0.3381], ["H", 0.1667, 0.1667, 0.3381], ["H", 0.3333, 0.5, 0.3381], ["H", 0.5, 0.8333, 0.3381], ["H", 0.6667, 0.6667, 0.3381], ["H", 0.6667, 0.1667, 0.3381], ["H", 0.8333, 0.5, 0.3381], ["H", 0.0, 0.8333, 0.3381], ["H", 1.0, 0.3333, 0.3381], ["Ga", 0.9999, 0.494, 0.007], ["Ga", 0.1685, 0.8245, 0.9972], ["Ga", 0.0002, 0.0025, 0.9998], ["Ga", 0.1729, 0.3336, 0.9994], ["Ga", 0.3348, 0.6613, 0.0016], ["Ga", 0.3261, 0.153, 0.9966], ["Ga", 0.5017, 0.4942, 0.9995], ["Ga", 0.6597, 0.8249, 0.0011], ["Ga", 0.5051, 0.9985, 0.0044], ["Ga", 0.6731, 0.3414, 0.0027], ["Ga", 0.8332, 0.6787, 0.9991], ["Ga", 0.8372, 0.1707, 0.9984], ["N", 0.1677, 0.6618, 0.0139], ["N", 0.3309, 0.9935, 0.0125], ["N", 0.171, 0.1666, 0.0126], ["N", 0.3375, 0.4978, 0.0142], ["N", 0.4963, 0.8253, 0.0163], ["N", 0.497, 0.3222, 0.0119], ["N", 0.6639, 0.66, 0.0149], ["N", 0.8293, 0.9992, 0.0125], ["N", 0.6736, 0.1742, 0.0138], ["N", 0.8388, 0.5093, 0.0136], ["N", 0.0069, 0.8363, 0.0119], ["N", 0.0049, 0.3302, 0.015], ["Ga", 0.1688, 0.6683, 0.0557], ["Ga", 0.3319, 0.9995, 0.0544], ["Ga", 0.1678, 0.1669, 0.0543], ["Ga", 0.334, 0.4996, 0.0551], ["Ga", 0.4999, 0.8315, 0.0563], ["Ga", 0.4982, 0.3314, 0.0545], ["Ga", 0.6659, 0.6656, 0.0554], ["Ga", 0.8326, 1.0, 0.0543], ["Ga", 0.6687, 0.168, 0.0554], ["Ga", 0.8332, 0.5021, 0.0559], ["Ga", 0.0014, 0.834, 0.054], ["Ga", 0.0009, 0.331, 0.056], ["N", 0.0, 0.5, 0.0684], ["N", 0.1667, 0.8333, 0.0684], ["N", 0.0, 0.0, 0.0684], ["N", 0.1667, 0.3333, 0.0684], ["N", 0.3333, 0.6667, 0.0684], ["N", 0.3333, 0.1667, 0.0684], ["N", 0.5, 0.5, 0.0684], ["N", 0.6667, 0.8333, 0.0684], ["N", 0.5, 0.0, 0.0684], ["N", 0.6667, 0.3333, 0.0684], ["N", 0.8333, 0.6667, 0.0684], ["N", 0.8333, 0.1667, 0.0684], ["Ga", 0.0, 0.5, 0.1097], ["Ga", 0.1667, 0.8333, 0.1097], ["Ga", 0.0, 0.0, 0.1097], ["Ga", 0.1667, 0.3333, 0.1097], ["Ga", 0.3333, 0.6667, 0.1097], ["Ga", 0.3333, 0.1667, 0.1097], ["Ga", 0.5, 0.5, 0.1097], ["Ga", 0.6667, 0.8333, 0.1097], ["Ga", 0.5, 0.0, 0.1097], ["Ga", 0.6667, 0.3333, 0.1097], ["Ga", 0.8333, 0.6667, 0.1097], ["Ga", 0.8333, 0.1667, 0.1097], ["N", 0.1667, 0.6667, 0.1232], ["N", 0.3333, 1.0, 0.1232], ["N", 0.1667, 0.1667, 0.1232], ["N", 0.3333, 0.5, 0.1232], ["N", 0.5, 0.8333, 0.1232], ["N", 0.5, 0.3333, 0.1232], ["N", 0.6667, 0.6667, 0.1232], ["N", 0.8333, 1.0, 0.1232], ["N", 0.6667, 0.1667, 0.1232], ["N", 0.8333, 0.5, 0.1232], ["N", 0.0, 0.8333, 0.1232], ["N", 1.0, 0.3333, 0.1232], ["Ga", 0.1667, 0.6667, 0.1646], ["Ga", 0.3333, 1.0, 0.1646], ["Ga", 0.1667, 0.1667, 0.1646], ["Ga", 0.3333, 0.5, 0.1646], ["Ga", 0.5, 0.8333, 0.1646], ["Ga", 0.5, 0.3333, 0.1646], ["Ga", 0.6667, 0.6667, 0.1646], ["Ga", 0.8333, 1.0, 0.1646], ["Ga", 0.6667, 0.1667, 0.1646], ["Ga", 0.8333, 0.5, 0.1646], ["Ga", 0.0, 0.8333, 0.1646], ["Ga", 1.0, 0.3333, 0.1646], ["N", 0.0, 0.5, 0.1781], ["N", 0.1667, 0.8333, 0.1781], ["N", 0.0, 0.0, 0.1781], ["N", 0.1667, 0.3333, 0.1781], ["N", 0.3333, 0.6667, 0.1781], ["N", 0.3333, 0.1667, 0.1781], ["N", 0.5, 0.5, 0.1781], ["N", 0.6667, 0.8333, 0.1781], ["N", 0.5, 0.0, 0.1781], ["N", 0.6667, 0.3333, 0.1781], ["N", 0.8333, 0.6667, 0.1781], ["N", 0.8333, 0.1667, 0.1781], ["Ga", 0.0, 0.5, 0.2194], ["Ga", 0.1667, 0.8333, 0.2194], ["Ga", 0.0, 0.0, 0.2194], ["Ga", 0.1667, 0.3333, 0.2194], ["Ga", 0.3333, 0.6667, 0.2194], ["Ga", 0.3333, 0.1667, 0.2194], ["Ga", 0.5, 0.5, 0.2194], ["Ga", 0.6667, 0.8333, 0.2194], ["Ga", 0.5, 0.0, 0.2194], ["Ga", 0.6667, 0.3333, 0.2194], ["Ga", 0.8333, 0.6667, 0.2194], ["Ga", 0.8333, 0.1667, 0.2194], ["N", 0.1667, 0.6667, 0.2329], ["N", 0.3333, 1.0, 0.2329], ["N", 0.1667, 0.1667, 0.2329], ["N", 0.3333, 0.5, 0.2329], ["N", 0.5, 0.8333, 0.2329], ["N", 0.5, 0.3333, 0.2329], ["N", 0.6667, 0.6667, 0.2329], ["N", 0.8333, 1.0, 0.2329], ["N", 0.6667, 0.1667, 0.2329], ["N", 0.8333, 0.5, 0.2329], ["N", 0.0, 0.8333, 0.2329], ["N", 1.0, 0.3333, 0.2329], ["H", 0.3333, 1.0, 0.2545], ["H", 0.1667, 0.1667, 0.2545], ["H", 0.3333, 0.5, 0.2545], ["H", 0.5, 0.8333, 0.2545], ["H", 0.6667, 0.6667, 0.2545], ["H", 0.6667, 0.1667, 0.2545], ["H", 0.8333, 0.5, 0.2545], ["H", 0.0, 0.8333, 0.2545], ["H", 1.0, 0.3333, 0.2545], ["N", 0.4577, 0.4519, 0.9612], ["O", 0.9693, 0.1741, 0.7456], ["O", 0.4223, 0.4708, 0.8622], ["N", 0.5977, 0.6007, 0.68], ["O", 0.1036, 0.6329, 0.7343], ["N", 0.88, 0.196, 0.6279], ["B", 0.0015, 0.2231, 0.6432], ["B", 0.3814, 0.0747, 0.7411], ["Si", 0.7273, 0.5638, 0.7478], ["O", 0.275, 0.0797, 0.9576], ["O", 0.8907, 0.6553, 0.7556], ["O", 0.8731, 0.4562, 0.6903], ["N", 0.23, 0.8776, 0.6319], ["Si", 0.58, 0.8893, 0.6581], ["N", 0.0669, 0.4905, 0.9311], ["Si", 0.7954, 0.5749, 0.9406], ["O", 0.1448, 0.3267, 0.632], ["B", 0.7466, 0.79, 0.9484], ["O", 0.4633, 0.9607, 0.8559], ["B", 0.1747, 0.6701, 0.8823], ["O", 0.7929, 0.582, 0.8587], ["N", 0.6058, 0.6806, 0.8835], ["B", 0.3004, 0.5821, 0.7928], ["O", 0.3544, 0.175, 0.6298], ["O", 0.9989, 0.0358, 0.9626], ["Si", 0.6943, 0.7641, 0.7004], ["N", 0.3651, 0.9927, 0.7611], ["O", 0.1697, 0.7685, 0.9596], ["Si", 0.5003, 0.4284, 0.9281], ["O", 0.6635, 0.5162, 0.9192], ["Si", 0.9747, 0.0334, 0.7243], ["O", 0.9994, 0.1903, 0.9207], ["N", 0.4987, 0.4773, 0.6295], ["O", 0.2375, 0.7122, 0.8565], ["Si", 0.0207, 0.9182, 0.8745], ["N", 0.3796, 0.2198, 0.8615], ["B", 0.7749, 0.4081, 0.6377], ["N", 0.5802, 0.8171, 0.6942], ["B", 0.3693, 0.3381, 0.8521], ["N", 0.8743, 0.256, 0.9615], ["Si", 0.4783, 0.3267, 0.6448], ["N", 0.4107, 0.8364, 0.6694], ["Si", 0.9612, 0.6247, 0.8579], ["Si", 0.7258, 0.6836, 0.8598], ["B", 0.8252, 0.172, 0.814], ["O", 0.6294, 0.6499, 0.8282], ["Si", 0.2299, 0.0237, 0.9264], ["O", 0.2068, 0.2878, 0.7745], ["N", 0.2823, 0.2865, 0.826], ["Si", 0.3776, 0.8139, 0.8397], ["Si", 0.2126, 0.0155, 0.6429], ["B", 0.7486, 0.089, 0.6387], ["N", 0.6367, 0.333, 0.6351], ["Si", 0.1465, 0.2886, 0.7411], ["N", 0.793, 0.6875, 0.634], ["N", 0.1521, 0.1584, 0.7198], ["N", 0.8874, 0.9492, 0.7551], ["Si", 0.4519, 0.1749, 0.8885], ["N", 0.8665, 0.9383, 0.6973], ["Si", 0.5866, 0.6083, 0.7909], ["B", 0.4369, 0.7791, 0.6954], ["B", 0.4719, 0.5559, 0.8869], ["N", 0.6075, 0.4971, 0.7722], ["N", 0.4935, 0.9137, 0.9213], ["B", 0.8199, 0.5391, 0.6989], ["N", 0.8036, 0.8871, 0.924], ["N", 0.2659, 0.0166, 0.8134], ["B", 0.9673, 0.5072, 0.9105], ["O", 0.1272, 0.7813, 0.7811], ["Si", 0.7672, 0.2959, 0.944], ["Si", 0.3381, 0.4944, 0.9475], ["Si", 0.2931, 0.1788, 0.6984], ["N", 0.3423, 0.0093, 0.9034], ["B", 0.8715, 0.0366, 0.6758], ["B", 0.5483, 0.0296, 0.9421], ["Si", 0.0299, 0.6449, 0.7631], ["O", 0.0783, 0.4295, 0.6701], ["N", 0.9157, 0.4833, 0.6347], ["N", 0.3424, 0.6571, 0.9564], ["B", 0.7285, 0.2845, 0.8918], ["N", 0.1802, 0.3684, 0.9602], ["N", 0.2511, 0.7422, 0.9075], ["Si", 0.6197, 0.6322, 0.6443], ["O", 0.6876, 0.7719, 0.7804], ["B", 0.8521, 0.687, 0.6591], ["Si", 0.2796, 0.9118, 0.7911], ["Si", 0.2519, 0.1121, 0.8364], ["Si", 0.2193, 0.479, 0.6516], ["O", 0.3438, 0.7084, 0.7151], ["B", 0.4962, 0.6532, 0.8282], ["O", 0.9316, 0.608, 0.9233], ["O", 0.6987, 0.0976, 0.8282], ["N", 0.4297, 0.5851, 0.8026], ["O", 0.3429, 0.5059, 0.6733], ["N", 0.2569, 0.6224, 0.6316], ["Si", 0.9995, 0.5183, 0.6675], ["N", 0.7494, 0.0218, 0.664], ["Si", 0.0313, 0.3236, 0.9423], ["N", 0.0296, 0.5597, 0.8822], ["O", 0.4567, 0.2756, 0.9146], ["O", 0.1197, 0.6791, 0.6713], ["N", 0.1915, 0.434, 0.7269], ["Si", 0.6339, 0.0565, 0.8598], ["O", 0.2281, 0.0481, 0.6764], ["O", 0.7469, 0.4203, 0.96], ["B", 0.2477, 0.3008, 0.8001], ["N", 0.4136, 0.3293, 0.6786], ["O", 0.8373, 0.0855, 0.7915], ["Si", 0.2581, 0.7613, 0.6511], ["N", 0.8678, 0.6734, 0.686], ["O", 0.0488, 0.794, 0.8646], ["O", 0.7167, 0.481, 0.7191], ["N", 0.3994, 0.4955, 0.9132], ["O", 0.9989, 0.1497, 0.6667], ["O", 0.5967, 0.7654, 0.6348], ["O", 0.9858, 0.5794, 0.8274], ["O", 0.9823, 0.4972, 0.7782], ["O", 0.1064, 0.0504, 0.8542], ["Si", 0.0163, 0.4675, 0.8103], ["N", 0.6153, 0.1978, 0.877], ["Si", 0.728, 0.8665, 0.8909], ["B", 0.8926, 0.0724, 0.7684], ["O", 0.4766, 0.7427, 0.8432], ["N", 0.7062, 0.9942, 0.8805], ["Si", 0.9667, 0.0311, 0.9298], ["N", 0.9283, 0.3043, 0.819], ["N", 0.625, 0.7793, 0.9615], ["N", 0.5304, 0.9642, 0.968], ["O", 0.3562, 0.8323, 0.807], ["O", 0.0788, 0.0105, 0.6287], ["O", 0.7202, 0.7195, 0.7335], ["B", 0.4491, 0.4802, 0.6797], ["B", 0.366, 0.8875, 0.9087], ["N", 0.8469, 0.849, 0.8688], ["N", 0.6082, 0.0042, 0.6276], ["N", 0.8088, 0.7067, 0.96], ["N", 0.0797, 0.989, 0.9102], ["B", 0.7673, 0.8172, 0.7575], ["O", 0.3012, 0.6299, 0.7667], ["N", 0.8285, 0.3596, 0.9102], ["Si", 0.5022, 0.8171, 0.9506], ["Si", 0.2281, 0.5927, 0.7356], ["Si", 0.1934, 0.6601, 0.9399], ["O", 0.6091, 0.17, 0.9383], ["O", 0.1888, 0.5243, 0.8106], ["O", 0.3983, 0.1586, 0.7199]]}, "structure_after_r2scan": {"lattice_angstrom": [[9.567, 5.524, 0.0], [-9.567, 5.524, 0.0], [0.0, 0.0, 47.345]], "sites_fractional": [["Ga", 0.9932, 0.5044, 0.5947], ["Ga", 0.1757, 0.8388, 0.5932], ["Ga", 0.008, 0.0002, 0.5933], ["Ga", 0.1653, 0.3358, 0.5906], ["Ga", 0.3224, 0.6606, 0.5937], ["Ga", 0.3362, 0.1688, 0.5885], ["Ga", 0.4998, 0.5003, 0.5903], ["Ga", 0.6566, 0.8397, 0.595], ["Ga", 0.5135, 0.004, 0.5947], ["Ga", 0.6622, 0.3329, 0.5911], ["Ga", 0.8307, 0.6741, 0.594], ["Ga", 0.8429, 0.1767, 0.5898], ["N", 0.1597, 0.6667, 0.5793], ["N", 0.3439, 0.0054, 0.5787], ["N", 0.168, 0.1707, 0.5784], ["N", 0.332, 0.5003, 0.579], ["N", 0.4891, 0.8267, 0.5792], ["N", 0.5003, 0.3346, 0.5771], ["N", 0.6654, 0.6743, 0.5795], ["N", 0.8361, 0.9985, 0.5807], ["N", 0.6726, 0.1736, 0.5781], ["N", 0.8279, 0.5047, 0.5797], ["N", 0.0032, 0.8326, 0.5798], ["N", 0.0068, 0.3473, 0.5778], ["Ga", 0.1652, 0.6663, 0.5382], ["Ga", 0.3353, 0.9995, 0.5377], ["Ga", 0.166, 0.167, 0.5371], ["Ga", 0.3331, 0.5009, 0.5376], ["Ga", 0.4984, 0.8321, 0.5383], ["Ga", 0.5008, 0.3337, 0.5364], ["Ga", 0.6675, 0.6689, 0.5383], ["Ga", 0.833, 0.998, 0.5385], ["Ga", 0.6663, 0.1669, 0.5374], ["Ga", 0.8332, 0.5012, 0.5382], ["Ga", 0.0003, 0.8324, 0.5383], ["Ga", 0.0011, 0.3363, 0.5371], ["N", 0.0, 0.5, 0.5242], ["N", 0.1667, 0.8333, 0.5242], ["N", 0.0, 0.0, 0.5242], ["N", 0.1667, 0.3333, 0.5242], ["N", 0.3333, 0.6667, 0.5242], ["N", 0.3333, 0.1667, 0.5242], ["N", 0.5, 0.5, 0.5242], ["N", 0.6667, 0.8333, 0.5242], ["N", 0.5, 0.0, 0.5242], ["N", 0.6667, 0.3333, 0.5242], ["N", 0.8333, 0.6667, 0.5242], ["N", 0.8333, 0.1667, 0.5242], ["Ga", 0.0, 0.5, 0.4829], ["Ga", 0.1667, 0.8333, 0.4829], ["Ga", 0.0, 0.0, 0.4829], ["Ga", 0.1667, 0.3333, 0.4829], ["Ga", 0.3333, 0.6667, 0.4829], ["Ga", 0.3333, 0.1667, 0.4829], ["Ga", 0.5, 0.5, 0.4829], ["Ga", 0.6667, 0.8333, 0.4829], ["Ga", 0.5, 0.0, 0.4829], ["Ga", 0.6667, 0.3333, 0.4829], ["Ga", 0.8333, 0.6667, 0.4829], ["Ga", 0.8333, 0.1667, 0.4829], ["N", 0.1667, 0.6667, 0.4694], ["N", 0.3333, 1.0, 0.4694], ["N", 0.1667, 0.1667, 0.4694], ["N", 0.3333, 0.5, 0.4694], ["N", 0.5, 0.8333, 0.4694], ["N", 0.5, 0.3333, 0.4694], ["N", 0.6667, 0.6667, 0.4694], ["N", 0.8333, 1.0, 0.4694], ["N", 0.6667, 0.1667, 0.4694], ["N", 0.8333, 0.5, 0.4694], ["N", 0.0, 0.8333, 0.4694], ["N", 1.0, 0.3333, 0.4694], ["Ga", 0.1667, 0.6667, 0.4281], ["Ga", 0.3333, 1.0, 0.4281], ["Ga", 0.1667, 0.1667, 0.4281], ["Ga", 0.3333, 0.5, 0.4281], ["Ga", 0.5, 0.8333, 0.4281], ["Ga", 0.5, 0.3333, 0.4281], ["Ga", 0.6667, 0.6667, 0.4281], ["Ga", 0.8333, 1.0, 0.4281], ["Ga", 0.6667, 0.1667, 0.4281], ["Ga", 0.8333, 0.5, 0.4281], ["Ga", 0.0, 0.8333, 0.4281], ["Ga", 1.0, 0.3333, 0.4281], ["N", 0.0, 0.5, 0.4145], ["N", 0.1667, 0.8333, 0.4145], ["N", 0.0, 0.0, 0.4145], ["N", 0.1667, 0.3333, 0.4145], ["N", 0.3333, 0.6667, 0.4145], ["N", 0.3333, 0.1667, 0.4145], ["N", 0.5, 0.5, 0.4145], ["N", 0.6667, 0.8333, 0.4145], ["N", 0.5, 0.0, 0.4145], ["N", 0.6667, 0.3333, 0.4145], ["N", 0.8333, 0.6667, 0.4145], ["N", 0.8333, 0.1667, 0.4145], ["Ga", 0.0, 0.5, 0.3732], ["Ga", 0.1667, 0.8333, 0.3732], ["Ga", 0.0, 0.0, 0.3732], ["Ga", 0.1667, 0.3333, 0.3732], ["Ga", 0.3333, 0.6667, 0.3732], ["Ga", 0.3333, 0.1667, 0.3732], ["Ga", 0.5, 0.5, 0.3732], ["Ga", 0.6667, 0.8333, 0.3732], ["Ga", 0.5, 0.0, 0.3732], ["Ga", 0.6667, 0.3333, 0.3732], ["Ga", 0.8333, 0.6667, 0.3732], ["Ga", 0.8333, 0.1667, 0.3732], ["N", 0.1667, 0.6667, 0.3597], ["N", 0.3333, 1.0, 0.3597], ["N", 0.1667, 0.1667, 0.3597], ["N", 0.3333, 0.5, 0.3597], ["N", 0.5, 0.8333, 0.3597], ["N", 0.5, 0.3333, 0.3597], ["N", 0.6667, 0.6667, 0.3597], ["N", 0.8333, 1.0, 0.3597], ["N", 0.6667, 0.1667, 0.3597], ["N", 0.8333, 0.5, 0.3597], ["N", 0.0, 0.8333, 0.3597], ["N", 1.0, 0.3333, 0.3597], ["H", 0.3333, 1.0, 0.3381], ["H", 0.1667, 0.1667, 0.3381], ["H", 0.3333, 0.5, 0.3381], ["H", 0.5, 0.8333, 0.3381], ["H", 0.6667, 0.6667, 0.3381], ["H", 0.6667, 0.1667, 0.3381], ["H", 0.8333, 0.5, 0.3381], ["H", 0.0, 0.8333, 0.3381], ["H", 1.0, 0.3333, 0.3381], ["Ga", 0.9985, 0.4927, 0.0056], ["Ga", 0.1658, 0.8236, 0.9977], ["Ga", 0.9991, 0.0021, 0.9996], ["Ga", 0.1701, 0.3326, 0.9994], ["Ga", 0.3322, 0.6606, 0.0012], ["Ga", 0.3249, 0.154, 0.9959], ["Ga", 0.4984, 0.4927, 0.9989], ["Ga", 0.6568, 0.8235, 0.0003], ["Ga", 0.5034, 0.9983, 0.0039], ["Ga", 0.6722, 0.3415, 0.002], ["Ga", 0.8301, 0.6763, 0.9983], ["Ga", 0.8333, 0.1686, 0.9982], ["N", 0.1661, 0.6601, 0.0144], ["N", 0.3296, 0.9937, 0.0125], ["N", 0.1698, 0.1661, 0.0128], ["N", 0.3355, 0.4974, 0.0142], ["N", 0.4945, 0.8244, 0.0161], ["N", 0.4966, 0.3228, 0.012], ["N", 0.6617, 0.6594, 0.0146], ["N", 0.8271, 0.9974, 0.0124], ["N", 0.6716, 0.1746, 0.014], ["N", 0.8382, 0.5092, 0.0135], ["N", 0.0035, 0.8349, 0.0119], ["N", 0.0022, 0.3286, 0.015], ["Ga", 0.1682, 0.6674, 0.0555], ["Ga", 0.3318, 0.9996, 0.0541], ["Ga", 0.1678, 0.167, 0.0541], ["Ga", 0.3339, 0.4998, 0.0547], ["Ga", 0.4997, 0.8313, 0.056], ["Ga", 0.4982, 0.3312, 0.054], ["Ga", 0.6655, 0.6655, 0.0549], ["Ga", 0.8322, 0.9998, 0.054], ["Ga", 0.6685, 0.1683, 0.0551], ["Ga", 0.8335, 0.5024, 0.0553], ["Ga", 0.0006, 0.8337, 0.0538], ["Ga", 0.0007, 0.3314, 0.0556], ["N", 0.0, 0.5, 0.0684], ["N", 0.1667, 0.8333, 0.0684], ["N", 0.0, 0.0, 0.0684], ["N", 0.1667, 0.3333, 0.0684], ["N", 0.3333, 0.6667, 0.0684], ["N", 0.3333, 0.1667, 0.0684], ["N", 0.5, 0.5, 0.0684], ["N", 0.6667, 0.8333, 0.0684], ["N", 0.5, 0.0, 0.0684], ["N", 0.6667, 0.3333, 0.0684], ["N", 0.8333, 0.6667, 0.0684], ["N", 0.8333, 0.1667, 0.0684], ["Ga", 0.0, 0.5, 0.1097], ["Ga", 0.1667, 0.8333, 0.1097], ["Ga", 0.0, 0.0, 0.1097], ["Ga", 0.1667, 0.3333, 0.1097], ["Ga", 0.3333, 0.6667, 0.1097], ["Ga", 0.3333, 0.1667, 0.1097], ["Ga", 0.5, 0.5, 0.1097], ["Ga", 0.6667, 0.8333, 0.1097], ["Ga", 0.5, 0.0, 0.1097], ["Ga", 0.6667, 0.3333, 0.1097], ["Ga", 0.8333, 0.6667, 0.1097], ["Ga", 0.8333, 0.1667, 0.1097], ["N", 0.1667, 0.6667, 0.1232], ["N", 0.3333, 1.0, 0.1232], ["N", 0.1667, 0.1667, 0.1232], ["N", 0.3333, 0.5, 0.1232], ["N", 0.5, 0.8333, 0.1232], ["N", 0.5, 0.3333, 0.1232], ["N", 0.6667, 0.6667, 0.1232], ["N", 0.8333, 1.0, 0.1232], ["N", 0.6667, 0.1667, 0.1232], ["N", 0.8333, 0.5, 0.1232], ["N", 0.0, 0.8333, 0.1232], ["N", 1.0, 0.3333, 0.1232], ["Ga", 0.1667, 0.6667, 0.1646], ["Ga", 0.3333, 1.0, 0.1646], ["Ga", 0.1667, 0.1667, 0.1646], ["Ga", 0.3333, 0.5, 0.1646], ["Ga", 0.5, 0.8333, 0.1646], ["Ga", 0.5, 0.3333, 0.1646], ["Ga", 0.6667, 0.6667, 0.1646], ["Ga", 0.8333, 1.0, 0.1646], ["Ga", 0.6667, 0.1667, 0.1646], ["Ga", 0.8333, 0.5, 0.1646], ["Ga", 0.0, 0.8333, 0.1646], ["Ga", 1.0, 0.3333, 0.1646], ["N", 0.0, 0.5, 0.1781], ["N", 0.1667, 0.8333, 0.1781], ["N", 0.0, 0.0, 0.1781], ["N", 0.1667, 0.3333, 0.1781], ["N", 0.3333, 0.6667, 0.1781], ["N", 0.3333, 0.1667, 0.1781], ["N", 0.5, 0.5, 0.1781], ["N", 0.6667, 0.8333, 0.1781], ["N", 0.5, 0.0, 0.1781], ["N", 0.6667, 0.3333, 0.1781], ["N", 0.8333, 0.6667, 0.1781], ["N", 0.8333, 0.1667, 0.1781], ["Ga", 0.0, 0.5, 0.2194], ["Ga", 0.1667, 0.8333, 0.2194], ["Ga", 0.0, 0.0, 0.2194], ["Ga", 0.1667, 0.3333, 0.2194], ["Ga", 0.3333, 0.6667, 0.2194], ["Ga", 0.3333, 0.1667, 0.2194], ["Ga", 0.5, 0.5, 0.2194], ["Ga", 0.6667, 0.8333, 0.2194], ["Ga", 0.5, 0.0, 0.2194], ["Ga", 0.6667, 0.3333, 0.2194], ["Ga", 0.8333, 0.6667, 0.2194], ["Ga", 0.8333, 0.1667, 0.2194], ["N", 0.1667, 0.6667, 0.2329], ["N", 0.3333, 1.0, 0.2329], ["N", 0.1667, 0.1667, 0.2329], ["N", 0.3333, 0.5, 0.2329], ["N", 0.5, 0.8333, 0.2329], ["N", 0.5, 0.3333, 0.2329], ["N", 0.6667, 0.6667, 0.2329], ["N", 0.8333, 1.0, 0.2329], ["N", 0.6667, 0.1667, 0.2329], ["N", 0.8333, 0.5, 0.2329], ["N", 0.0, 0.8333, 0.2329], ["N", 1.0, 0.3333, 0.2329], ["H", 0.3333, 1.0, 0.2545], ["H", 0.1667, 0.1667, 0.2545], ["H", 0.3333, 0.5, 0.2545], ["H", 0.5, 0.8333, 0.2545], ["H", 0.6667, 0.6667, 0.2545], ["H", 0.6667, 0.1667, 0.2545], ["H", 0.8333, 0.5, 0.2545], ["H", 0.0, 0.8333, 0.2545], ["H", 1.0, 0.3333, 0.2545], ["N", 0.4448, 0.4414, 0.9612], ["O", 0.9759, 0.1808, 0.7438], ["O", 0.4307, 0.4686, 0.8632], ["N", 0.6003, 0.5982, 0.6805], ["O", 0.1008, 0.62, 0.7331], ["N", 0.882, 0.198, 0.6282], ["B", 0.0032, 0.2256, 0.6437], ["B", 0.3928, 0.0742, 0.7412], ["Si", 0.7325, 0.5706, 0.7484], ["O", 0.2772, 0.0847, 0.9577], ["O", 0.8972, 0.6577, 0.7549], ["O", 0.8734, 0.4637, 0.6896], ["N", 0.2369, 0.8802, 0.6319], ["Si", 0.5839, 0.8883, 0.6587], ["N", 0.0617, 0.4914, 0.9314], ["Si", 0.7806, 0.5641, 0.94], ["O", 0.1455, 0.3294, 0.6324], ["B", 0.7425, 0.7879, 0.9479], ["O", 0.4659, 0.9671, 0.8555], ["B", 0.1694, 0.6744, 0.883], ["O", 0.7941, 0.5909, 0.859], ["N", 0.608, 0.6848, 0.8844], ["B", 0.3007, 0.5882, 0.7934], ["O", 0.3602, 0.1765, 0.63], ["O", 0.0005, 0.038, 0.9627], ["Si", 0.7026, 0.766, 0.7006], ["N", 0.3852, 0.9924, 0.7607], ["O", 0.1571, 0.7572, 0.9616], ["Si", 0.4813, 0.4145, 0.9278], ["O", 0.6447, 0.4876, 0.919], ["Si", 0.9804, 0.0378, 0.7245], ["O", 0.9944, 0.192, 0.9215], ["N", 0.5047, 0.4765, 0.6296], ["O", 0.2347, 0.7233, 0.8576], ["Si", 0.0242, 0.9299, 0.874], ["N", 0.3818, 0.2178, 0.8595], ["B", 0.7812, 0.4089, 0.6384], ["N", 0.5848, 0.815, 0.6938], ["B", 0.3748, 0.3391, 0.8513], ["N", 0.8694, 0.2577, 0.9621], ["Si", 0.4849, 0.3273, 0.6455], ["N", 0.4152, 0.839, 0.6698], ["Si", 0.962, 0.6334, 0.8579], ["Si", 0.7284, 0.6933, 0.8598], ["B", 0.8316, 0.1815, 0.8147], ["O", 0.6312, 0.661, 0.8286], ["Si", 0.2476, 0.0599, 0.9244], ["O", 0.2027, 0.289, 0.7744], ["N", 0.2893, 0.2939, 0.825], ["Si", 0.3749, 0.8178, 0.8404], ["Si", 0.2191, 0.0176, 0.6432], ["B", 0.7512, 0.0893, 0.639], ["N", 0.6427, 0.3318, 0.6354], ["Si", 0.155, 0.2926, 0.7403], ["N", 0.7979, 0.6887, 0.6345], ["N", 0.1587, 0.1591, 0.7198], ["N", 0.893, 0.9568, 0.7554], ["Si", 0.4489, 0.1696, 0.8863], ["N", 0.8705, 0.9417, 0.6975], ["Si", 0.5908, 0.619, 0.7912], ["B", 0.4432, 0.7827, 0.696], ["B", 0.4745, 0.5588, 0.887], ["N", 0.6152, 0.508, 0.7733], ["N", 0.4831, 0.9119, 0.9221], ["B", 0.8211, 0.5461, 0.6994], ["N", 0.8051, 0.8897, 0.9246], ["N", 0.2622, 0.0213, 0.8101], ["B", 0.9617, 0.5083, 0.9105], ["O", 0.1378, 0.7851, 0.7777], ["Si", 0.7606, 0.292, 0.9436], ["Si", 0.3321, 0.4947, 0.9472], ["Si", 0.2995, 0.1785, 0.699], ["N", 0.3416, 0.0111, 0.9028], ["B", 0.8739, 0.0391, 0.6764], ["B", 0.5444, 0.0292, 0.942], ["Si", 0.0343, 0.6432, 0.7621], ["O", 0.0824, 0.4342, 0.6713], ["N", 0.9219, 0.487, 0.6349], ["N", 0.3381, 0.6575, 0.9572], ["B", 0.7297, 0.2889, 0.8911], ["N", 0.174, 0.371, 0.9607], ["N", 0.2431, 0.7431, 0.9085], ["Si", 0.6235, 0.6305, 0.6451], ["O", 0.6894, 0.7827, 0.7805], ["B", 0.86, 0.6955, 0.6597], ["Si", 0.2849, 0.915, 0.7897], ["Si", 0.2529, 0.1152, 0.8342], ["Si", 0.2214, 0.4808, 0.6523], ["O", 0.3534, 0.7197, 0.7168], ["B", 0.4968, 0.6622, 0.8283], ["O", 0.9198, 0.6027, 0.9236], ["O", 0.7054, 0.0962, 0.8287], ["N", 0.4328, 0.5955, 0.8026], ["O", 0.3459, 0.5048, 0.673], ["N", 0.2575, 0.6233, 0.632], ["Si", 0.0041, 0.5232, 0.668], ["N", 0.7514, 0.025, 0.6647], ["Si", 0.0257, 0.325, 0.9423], ["N", 0.0246, 0.564, 0.8824], ["O", 0.4151, 0.2528, 0.9143], ["O", 0.1237, 0.6844, 0.6716], ["N", 0.2144, 0.4411, 0.726], ["Si", 0.6365, 0.0583, 0.8598], ["O", 0.2354, 0.0484, 0.6765], ["O", 0.7395, 0.4149, 0.9607], ["B", 0.2499, 0.3053, 0.7995], ["N", 0.4176, 0.3292, 0.6789], ["O", 0.8482, 0.1045, 0.7905], ["Si", 0.2633, 0.7643, 0.6517], ["N", 0.8702, 0.6825, 0.6869], ["O", 0.0482, 0.8022, 0.865], ["O", 0.7185, 0.4876, 0.7194], ["N", 0.3969, 0.499, 0.9134], ["O", 0.0013, 0.1533, 0.6671], ["O", 0.6007, 0.7638, 0.6351], ["O", 0.9903, 0.5906, 0.8273], ["O", 0.9847, 0.4992, 0.7788], ["O", 0.1079, 0.0561, 0.8521], ["Si", 0.0185, 0.4739, 0.8113], ["N", 0.6161, 0.2022, 0.8768], ["Si", 0.7285, 0.8732, 0.8915], ["B", 0.8994, 0.083, 0.7679], ["O", 0.4686, 0.7412, 0.8448], ["N", 0.7027, 0.0009, 0.8832], ["Si", 0.9681, 0.0344, 0.9298], ["N", 0.9282, 0.3134, 0.8219], ["N", 0.6193, 0.7751, 0.9609], ["N", 0.5396, 0.9683, 0.9682], ["O", 0.354, 0.8342, 0.8077], ["O", 0.0848, 0.0117, 0.6289], ["O", 0.7251, 0.7254, 0.7341], ["B", 0.4512, 0.4797, 0.6802], ["B", 0.358, 0.8872, 0.9088], ["N", 0.8484, 0.859, 0.8692], ["N", 0.6127, 0.9998, 0.6269], ["N", 0.7964, 0.697, 0.9594], ["N", 0.0877, 0.0078, 0.9094], ["B", 0.7714, 0.8256, 0.7578], ["O", 0.2958, 0.6332, 0.7673], ["N", 0.8262, 0.3583, 0.9105], ["Si", 0.4986, 0.8171, 0.9503], ["Si", 0.2354, 0.5944, 0.7355], ["Si", 0.1873, 0.6597, 0.9403], ["O", 0.6007, 0.1699, 0.9383], ["O", 0.1914, 0.5297, 0.8117], ["O", 0.4046, 0.1581, 0.7202]]}, "definitions": "The barrier for holes is the channel's valence edge less the insulator's, and that for electrons is the insulator's conduction edge less the channel's. By our own rule, the glass's valence edge passes over one filled level for every 20 anions, which in oxides usually puts it 0.2 to 0.7 eV under the highest, and with nitrogen can put it further. Its conduction edge passes over up to as many empty levels that are spread over fewer than ten atoms.", "notes_on_the_results": {"why_null": "Most of this design's stacks have no gap, so charge can cross their interfaces and pin the line-up. The mean barriers are left null, as are those of each stack with no gap."}, "run_times": ["r²SCAN and HSE06 on the channel's crystal (4 atoms): 11 s on 16 vCPUs (Intel Xeon).", "melt, quench and vibrations of the glass with PET-MAD, 6 runs (134 atoms): 2,565 to 3,136 s each on 4 vCPUs (AMD EPYC).", "r²SCAN relaxation of the glass in the DFT code, 6 runs (134 atoms): 119 to 272 s each on 16 vCPUs (AMD EPYC).", "levels of the glass in the DFT code, once with HSE06 and twice with dielectric-dependent PBE0, 6 runs (134 atoms): 158 to 208 s each on 16 vCPUs (AMD EPYC).", "melt and quench of the insulator on the channel with PET-MAD, 10 runs (314 atoms): 810 to 2,029 s each on 16 vCPUs (AMD EPYC, Intel Xeon).", "r²SCAN relaxation of the stack in the DFT code, 10 runs (404 atoms): 629 to 1,217 s each on 16 vCPUs (Intel Xeon)."]}